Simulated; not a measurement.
{"formula": "TiFe4Ga3", "space_group": "Pmmm", "property": "plasma frequency and Fermi velocity", "method": {"name": "r²SCAN", "program": "The DFT code and BoltzTraP2 26.3.1", "known_error": "In our tests on 28 metals, its plasma frequencies missed the measured ones by 13% in the median and were mostly too high, most of all in the magnets Fe and FeSn, at 1.7 and 2.6 times the measured."}, "notes": ["BoltzTraP2 interpolated the bands from 810 irreducible k-points. The sums over the Fermi surface are at 300 K, without spin–orbit coupling. The plasma frequency is Drude's, unscreened. All electrons are taken to have one mean free path λ, which isn't calculated. Correlations that make electrons heavier are left out.", "These are the figures of the magnetic order that is given, and can change much with that order.", "The remaining notes are on the crystal's structure and ground state.", "r²SCAN puts the magnetic metals Cr, Fe and Co too low in energy beside many of their compounds, so one that has been made can seem unstable, most of all where that element is among its competing phases.", "r²SCAN can give a metal moments that are too large, or that the real one lacks, and can choose the wrong order."], "caution": "The crystal's structure or ground state is in some doubt; see the notes after the results.", "values": {"plasma_frequency_eV": 4.23, "rms_fermi_velocity_1e5_m_per_s": 4.46, "resistivity_times_mean_free_path_1e-16_ohm_m2": 14.2, "lowest_plasma_frequency_eV": 3.25, "highest_plasma_frequency_eV": 5.02, "resistivity_times_mean_free_path_along_best_axis_1e-16_ohm_m2": 11.4, "resistivity_times_mean_free_path_along_worst_axis_1e-16_ohm_m2": 19.2, "spin_polarisation_of_current_percent": 56}, "structure": {"cell": {"a": 3.797, "b": 3.79, "c": 7.407}, "sites": [["Ti", "1a", 0, 0, 0], ["Fe", "1f", 0.5, 0.5, 0], ["Fe", "1h", 0.5, 0.5, 0.5], ["Fe", "2s", 0.5, 0, 0.2571], ["Ga", "1c", 0, 0, 0.5], ["Ga", "2r", 0, 0.5, 0.2518]], "relaxed_in": "r²SCAN", "starting_structure": "a calculated one from the Alexandria database"}, "ground_state": {"method": "r²SCAN", "program": "dft", "energy_above_hull_meV_per_atom": 128, "magnetic_order": "ferrimagnetic"}, "notes_on_the_results": {"notes": ["The plasma frequency is 5.02 eV along a, 4.23 along b and 3.25 along c, with a root mean square of 4.23.", "The resistivity times λ is 11.4 × 10⁻¹⁶ Ω m² along a, 14.1 along b and 19.2 along c, with a harmonic mean of 14.2.", "The mean plasma frequency is 3.74 eV for the majority spin and 1.98 eV for the minority spin, which add in squares. In these sums the two spins have 0.18 and 0.28 states per eV and atom, with root-mean-square velocities of 6.38 and 2.65 × 10⁵ m/s. With one relaxation time, the current's spin polarisation is 56%, in favour of the majority spin.", "The remaining notes are on the crystal's structure and ground state.", "The crystal's relaxation moved far from the starting structure."]}, "run_times": {"this_property": ["r²SCAN single point with band energies, 6 runs (8 atoms, 896 k-points, spin-polarised): from 18 s (bands at 125 k-points) to 56 s (bands at 405 k-points) on 16 vCPUs (Intel Xeon), summing to 3.6 min.", "BoltzTraP2, band interpolation and Boltzmann transport, 3 runs (8 atoms, 11 bands): from 7 s (125 irreducible k-points) to 12 s (810 irreducible k-points) on 4 vCPUs (AMD EPYC), summing to 26 s.", "Together these used 59 vCPU-minutes."]}}